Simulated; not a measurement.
{"film": "amorphous In–Ga–Zn oxide (In:Ga:Zn = 5:1:6)", "defect": "one F in place of an O", "series": "F atoms in place of O in amorphous In–Ga–Zn oxide (In:Ga:Zn = 5:1:6), from site to site", "method": "Plane-wave PAW DFT in our DFT code, at the one k-point (¼, ¼, ¼) and at the film's own fixed lattice. r²SCAN found the structures, with the middle of a smooth cutoff at 330 eV in the searches and then at 540 eV. HSE06, DD-PBE0 and HISS are single points at those structures, at 510 eV. DD-PBE0 has 1/ε∞ = 0.256 of exact exchange, by the film's calculated ε∞, and HISS is a double range-separated hybrid. An even number of electrons was relaxed without spin, and then tested for a lower magnetic state in r²SCAN, but not in the hybrids. \"HSE06, relaxed\" is no single point, but has each structure converged again in HSE06. At each charge DFT relaxed starting structures about the site. Where a first round of those gave a form of the wanted sort, with an even number of electrons, a learned potential proposed more. The lowest form of that sort was taken, which needn't be the lowest in the cell. Where hops were searched, it then settled, step by step, into any lower minimum that it reaches with its charge kept, either over less than 0.2 eV or, if that minimum is no hop away, by a way no higher than its lowest hop. The film wasn't annealed about it. At +1 it's the ion F⁻ at the chosen O's site, or within 2.5 Å of it. At −1, r²SCAN searched for a form that traps two further electrons on metals, of which one lies within 4.2 Å of that site or of the ion. Where there is none, or the level (+1/−1) lies over the conduction edge, it's a shallow donor as far as this search shows, and any such trap is at most metastable. Its starts had the ion at or beside its site, so that form and level are for an ion that has had no time to diffuse away. Parting into a neutral vacancy and a distant ion is often lower, and is estimated apart, where both were calculated. That adds the vacancy's formation energy to that of the added ion that is its cell's lowest in r²SCAN, with no interaction or barrier. Charge 0 wasn't searched, since all three traps of one electron that we tested gave it to the band in a larger cell. A formation energy has the Fermi level at the same method's conduction edge, counts F from ½F₂ and O from ½O₂ at rest, and has Kumagai and Oba's correction for a charge's images. A level (q/q′) is the Fermi level at which those charges' lowest forms tie. Unless they say otherwise, levels are counted from the same method's conduction edge in the perfect cell, with its atoms at rest, so a positive one is in the band. The valence edge is that cell's highest filled level, and a level under it means that the holes would rather be in the band. Two charges' forms may lie at different places, and what is calculated from both then includes the energy of that move. The edges are from a 2×2×2 mesh through Γ. Electrons that spread over more than a quarter of the atoms are the band's, and give no value. Atoms' charges and spins, lengths and harmonic wavenumbers are r²SCAN's, the last with all but the defect's own atoms held. A free energy adds the ideal gases, those atoms' modes and an O₂'s spin states, less the chosen O's three modes for each O of the film that those atoms include or replace, and no other change in the film's vibrations or edges. To see whether the glass itself had relaxed, each of r²SCAN's forms was undone and relaxed, which can miss a gain. A form one hop away wasn't, and may include one. It's the end of a hop that was recorded, and others may end lower. In, Ga and Zn count as bonded to O, F or N within 2.65, 2.35 and 2.5 Å, and to Cl within 0.35 more. Two anions are bonded within 2.1 Å, or 2.3 with Cl. A metal's count of O leaves out an added O₂. Its bond to O is broken or made if it passes that length by 0.15 Å on both sides. Coordinates are in Å from the middle of the defect's anions, or from the O that has most of a lone hole, as are a form's distances to the chosen site and to other forms. The film's change leaves out any atom that is added or taken out, with its bonds.", "film's_making": "The film is modelled by 7 cubic, periodic and stoichiometric cells of 162 atoms, with no surface and no hydrogen of their own. A learned potential cooled each from a melt, at 10 K/ps from 1,900 to 700 K, at no pressure. 1 more of this film's cells was dropped for beginning to crystallise. r²SCAN relaxed the cells to zero pressure, though a cube keeps a shear stress of about 1 GPa, and aged them: it put a vacancy (neutral, and +2) or a proton at each O, or a hydride beside each metal atom, relaxed, undid that and relaxed again, and kept any form that was over 0.04 eV lower with no O–O or metal–metal bond. A wider search can still find lower ones. A sputtered or ALD film isn't made so, and its structure may differ.", "known_errors": "At 30 sites of ten such defects in three compositions, r²SCAN's search was repeated with up to twice the starts and other random shakes. Of their 55 forms, 51 kept their energy within 0.05 eV. The other four differed by 0.3 to 0.5 eV (20 to 35% of r²SCAN's mean gap), two each way, so a search can miss a lower form. The two that fell were among the five traps beside F or Cl, so the level (+1/−1) may well be too high, there by 0.15 eV. In cells four times as large, relaxed again in r²SCAN at the lower cutoff and with no new search, 55 formation energies moved by 0.13 eV, and 39 levels by 0.12 (root mean squares; both about 9% of that gap). Those of charged added O, of two holes and of two trapped electrons moved by up to 0.5. At the same structures, 16 r²SCAN levels differed in VASP by 0.04 eV, and 47 formation energies by 0.08 (root mean squares; 3 and 6% of that gap). From each method's conduction edge, 27 two-electron levels of added O, and of N, F or Cl in an O's place, lay on average 0.60 eV higher in r²SCAN than in the RPA with G₀W₀'s edge, and 0.42 higher in HSE06 (20 and 14% of G₀W₀'s gap). DD-PBE0's and HISS's differed from the RPA's by 2 and 4% of it (root mean squares).", "lab_check": "No energy or level of this defect in an amorphous film was compared with a measurement, so those and their trends with composition are unchecked. In crystals, the enthalpies of making ZnF₂ and GaF₃ from their metals' oxides and F₂, with O₂ given off, were compared with measured ones, at 298 K and with r²SCAN's harmonic modes. HSE06's were 2.5% off (0.05 eV for each F; a root mean square), within our bar of 0.2 eV, r²SCAN's and DD-PBE0's 3%, and HISS's 6%. In crystalline In₂O₃ and ZnO, r²SCAN's search found no form that traps further electrons. That agrees with measured films of In₂O₃ and (Mg,Zn)O, in which F is a shallow donor, though most of their F gives no carrier. HSE06's gap of amorphous InGaZnO₄ is 21% under measured ones, and DD-PBE0's and HISS's are 8 to 9% over.", "cell": {"atoms": "In30 Ga6 Zn36 O90", "side_Å": 12.73, "film's_density_g/cm³": 6.14}, "site": "cell 7, site 121 (In2Ga), an O that was chosen at random, apart from its cell's others", "that_O_in_the_perfect_film": {"its_metals_(and_how_many_O_each_has)": "Ga at 1.82 Å (4 O), In at 2.15 Å (5 O), In at 2.16 Å (5 O)", "Bader_charge_e": -1.29, "electron's_potential_energy_over_the_mean_at_O_eV": -0.08, "atoms_within_3.5_Å_of_it_xyz": "O 0.00 0.00 0.00; Ga 1.19 0.25 -1.36; In 0.43 0.91 1.90; In -1.98 -0.78 -0.39; O -0.95 -2.21 -1.65; O 2.15 -0.29 1.95; O -2.77 1.01 0.40; O 0.99 1.96 -2.09; O 2.99 0.04 -0.77; O -0.02 2.83 1.32; Zn 2.74 -1.50 0.56; O -2.20 -1.88 1.39; O 1.17 -0.69 -2.96"}, "cell's_gap_eV": {"r²SCAN": 1.12, "HSE06": 2.21, "DD-PBE0": 2.95, "HISS": 3.11, "HSE06, relaxed": 2.25}, "calculated_static_permittivity_in_the_correction": 13.6, "charges": [{"charge": "+1", "starting_structures": "26", "it_is": "a fluoride ion", "its_anions": [{"atom": "F", "its_metals_(and_how_many_O_each_has)": "Ga at 1.99 Å (4 O), In at 2.19 Å (4 O), In at 2.37 Å (4 O)", "Bader_charge_e": -0.79}], "from_the_chosen_site_Å": 0.31, "film's_change": {"furthest_move": "In by 0.81 Å", "move_over_0.5_Å": "1 In and 2 O", "bonds_broken": "3 In–O and 1 Zn–O", "bonds_made": "1 In–O and 1 Ga–O"}, "atoms_within_3.5_Å_xyz": "F 0.00 0.00 0.00; Ga 0.99 -0.36 -1.69; In 0.58 0.83 1.95; In -2.09 -0.94 -0.61; O -0.45 -1.84 -1.69; O 0.58 1.33 -2.37; O 2.10 -0.59 1.72; O -2.76 0.87 0.15; O 0.02 2.66 1.25; O 2.82 -0.31 -1.03; O -2.12 -2.01 1.19; Zn 2.77 -1.78 0.35; O -0.08 -0.57 3.40", "its_own_atoms'_wavenumbers_cm⁻¹": [397, 260, 195], "formation_energy_eV": {"r²SCAN": -1.23, "HSE06": -0.98, "DD-PBE0": -0.65, "HISS": -0.52, "HSE06, relaxed": -0.95}, "of_which_the_images'_correction_in_r²SCAN_eV": 0.08, "to_add_for_a_free_energy_eV": {"against": "1 bar of F₂ and 0.2 bar of O₂", "100 °C": -0.06}}, {"charge": "−1", "starting_structures": "45, of which 35 shared their charge with a band, or had no bond to hold it", "it_is": "a fluoride ion, with two electrons trapped near it", "its_anions": [{"atom": "F", "its_metals_(and_how_many_O_each_has)": "Ga at 1.89 Å (3 O), In at 2.37 Å (2 O), In at 2.42 Å (4 O)", "Bader_charge_e": -0.8}], "trapped_electrons": {"of_the_highest_filled_level": "In with 2 O has 25% (and gains 0.89 e), Zn with 4 O has 10% (and gains 0.19 e)", "closest_of_those_metals": "In–Zn at 2.70 Å, against 4.86 in the perfect film"}, "from_the_chosen_site_Å": 0.37, "film's_change": {"furthest_move": "In by 2.26 Å", "move_over_0.5_Å": "3 In and 2 O", "bonds_broken": "5 In–O", "bonds_made": "3 In–O and 1 Zn–O"}, "atoms_within_3.5_Å_xyz": "F 0.00 0.00 0.00; Ga 1.29 0.00 -1.37; In -0.24 -2.30 0.52; In 0.42 0.79 2.25; O 0.90 1.63 -2.07; O 2.10 -0.42 2.03; O 2.95 -0.36 -0.65; O -2.53 1.52 0.90; O 0.07 2.67 1.66; Zn 2.43 -1.95 0.70; O 1.16 -1.00 -2.92; O -0.69 -2.84 -1.56; O -2.13 -2.29 1.47", "its_own_atoms'_wavenumbers_cm⁻¹": [392, 250, 177], "trapped_electrons'_Kohn–Sham_level_from_the_conduction_edge_eV": {"r²SCAN": -0.13, "HSE06": -0.73, "DD-PBE0": -1.42, "HISS": -1.23, "HSE06, relaxed": -0.8}, "formation_energy_eV": {"r²SCAN": 2.08, "HSE06": 1.81, "DD-PBE0": 1.49, "HISS": 1.57, "HSE06, relaxed": 1.78}, "of_which_the_images'_correction_in_r²SCAN_eV": 0.05, "to_add_for_a_free_energy_eV": {"against": "1 bar of F₂ and 0.2 bar of O₂", "100 °C": -0.07}}], "between_the_charges'_forms_in_r²SCAN_Å": {"+1 and −1": 0.3}, "levels_from_the_conduction_edge_eV": {"(+1/−1)": {"r²SCAN": 1.66, "HSE06": 1.4, "DD-PBE0": 1.07, "HISS": 1.05, "HSE06, relaxed": 1.37}}, "stablest_of_these_charges_at_the_conduction_edge,_before_any_hop": {"r²SCAN": "+1", "HSE06": "+1", "DD-PBE0": "+1", "HISS": "+1", "HSE06, relaxed": "+1"}, "those_methods_agree_on_it": true, "notes": ["At charge −1, in r²SCAN, the highest filled level lies over the conduction edge or within 0.3 eV of it, so in a larger cell the band may take its electrons.", "In r²SCAN, HSE06, DD-PBE0, HISS and relaxed HSE06 it's a shallow donor here, unless the ion can leave its site behind, and this form at −1 is at most metastable."], "note_on_the_runs": "A run of rough relaxations has up to four, with the time of all and the steps of the longest.", "run_times": ["rough r²SCAN relaxations of a search, in our DFT code, 30 runs (162 atoms): 80 to 2,102 s each on 4 vCPUs (AMD EPYC, Intel Xeon).", "relaxations with a learned potential, and not DFT (162 atoms): 7 s on one shared H100.", "r²SCAN relaxation and single point, in our DFT code, 4 runs (162 atoms): 195 to 358 s each on 8 vCPUs (AMD EPYC, Intel Xeon).", "single points in HSE06, DD-PBE0, HISS, with the search for lower states, in our DFT code, 2 runs (162 atoms): 943 to 1,521 s each on 16 vCPUs (AMD EPYC, Intel Xeon).", "HSE06 relaxation and single point, in our DFT code, 2 runs (162 atoms): 658 to 849 s each on 16 vCPUs (AMD EPYC, Intel Xeon).", "r²SCAN force constants by finite differences, in our DFT code, 3 runs (162 atoms): 195 to 223 s each on 8 vCPUs (AMD EPYC).", "the molecule F₂ in each method, with its modes, in our DFT code (2 atoms): 209 s on 8 vCPUs (AMD EPYC 9755).", "the molecule O₂ in each method, in our DFT code (2 atoms): 66 s on one H200.", "rough r²SCAN relaxations of a search, in our DFT code (162 atoms): 50 s on 8 vCPUs (AMD EPYC).", "r²SCAN relaxation and single point, in our DFT code (162 atoms): 15 s on one H200.", "single points in HSE06, DD-PBE0, HISS, with the search for lower states, in our DFT code (162 atoms): 44 s on one H200.", "HSE06 relaxation and single point, in our DFT code (162 atoms): 24 s on one H200.", "single points in r²SCAN, HSE06, DD-PBE0, HISS, with the search for lower states, in our DFT code (162 atoms): 116 s on one H200.", "single points in HSE06, with the search for lower states, in our DFT code (162 atoms): 35 s on one H200."]}